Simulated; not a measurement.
{"material": "amorphous Ge₃₅As₁₅Sn₁₅Te₃₅", "nominal_atomic_percent": {"As": 15.0, "Ge": 35.0, "Sn": 15.0, "Te": 35.0}, "how_its_cells_were_made": "A learned potential (a NEP) cooled 6 melts of about 100 atoms (starting temperature 1200 K) at 0.7 K/ps, under 0.3 GPa, and another, PET-MAD, annealed them. VASP, in r²SCAN+rVV10 without spin, then relaxed each glass's atoms and volume at 0 K. The melts were cooled under a load, which was chosen to bring six trial glasses near their measured densities. So fast a quench leaves more disorder than a real glass has, and the composition may really crystallise or unmix.", "cells": 6, "density": {"method": "The volume that VASP's r²SCAN+rVV10 gave after the learned potential's quench.", "known_error": "It was about 4% under the measured density in 32 chalcogenide glasses and films.", "g_per_cm3": 5.63}, "thermal_conductivity": {"method": "Calculated by the harmonic theory of Allen and Feldman, in r²SCAN+rVV10 without spin, by our plane-wave PAW DFT code. That relaxed each cell's atoms again at its volume, to 0.003 eV/Å, and found its force constants by perturbation theory, at 300 eV and Γ. They were interpolated to 4×4×4 wavevectors. The long-ranged forces of the Born charges are left out in every cell, where the filled and empty levels at that k-point, which may be a defect's, lie within 0.5 eV, and the levels there are smeared by 0.05 eV. A mode's diffusivity sums its couplings to the others by the heat flux, and we gave that sum's delta function a Gaussian's standard deviation of 0.33 to 0.36 meV, which is four spacings of the lower half of the modes. The modes have Bose–Einstein statistics, and the structure is frozen at every temperature. Anharmonicity, the long free paths of sound waves, any electrons' heat and a film's interfaces are left out.", "known_error": "It usually reads low, and it failed its check on changes. For about 35 chalcogenide glasses and films at room temperature, it gave a median of about 0.75 of the measured value, and 0.6 to 1.15 for eight in ten. Most bulk selenides read about 0.7, as did Ge₂Sb₂Te₅, the best-measured film, while one laboratory's films and two Te-rich glasses mostly read high. It followed the changes among bulk Ge–Ga–Se glasses, but among like tellurides it did worse than assuming none. Other temperatures are unchecked, and many such glasses soften or crystallise below 600 K.", "numerical_tests": "In tests on about ten chalcogenide cells, another k-point moved the value at 300 K by up to 4%, and the recommended 500 eV by about 1% at most. Leaving out the Born charges' forces lowered it by 2 to 6%. VASP's force constants, with our own sum, gave 7% more in one cell. Twice the atoms moved GeSe₂'s by −1 ± 3%.", "at_300_k_w_per_m_k": 0.18, "its_standard_error_over_the_cells": 0.006, "by_cell_at_300_k_w_per_m_k": {"1": 0.171, "2": 0.177, "3": 0.172, "4": 0.162, "5": 0.197, "6": 0.199}, "thermal_diffusivity_at_300_k_mm2_per_s": 0.131, "by_temperature_w_per_m_k": {"100 K": 0.166, "150 K": 0.174, "200 K": 0.177, "250 K": 0.179, "300 K": 0.18, "400 K": 0.181, "500 K": 0.181, "600 K": 0.181}}, "minimum_thermal_conductivity": {"method": "Cahill and Pohl's formula, for comparison, with the speeds of sound from Voigt's averages of VASP's r²SCAN+rVV10 elastic constants. For those a learned potential proposed how the ions follow a strain.", "known_error": "It reads high. For about 35 chalcogenides, the value at 300 K was a median 1.3 times the measured one, and 1.1 to 2.1 for eight in ten. Such cells' Young's moduli average about 14% under the measured ones, so the speeds are probably a little low.", "longitudinal_and_transverse_speeds_km_per_s": [2.77, 1.51], "at_300_k_w_per_m_k": 0.33, "at_high_temperature_w_per_m_k": 0.34}, "thermodynamics": {"method": "Our harmonic sums over the same r²SCAN+rVV10 modes of our DFT code, at constant volume.", "known_error": "They weren't checked against measurements. They leave out anharmonicity, expansion, the glass transition and the configurational entropy.", "heat_capacity_j_per_g_k": {"100 K": 0.193, "150 K": 0.221, "200 K": 0.233, "250 K": 0.239, "300 K": 0.243, "400 K": 0.247, "500 K": 0.248, "600 K": 0.249}, "vibrational_entropy_at_300_k_j_per_k_and_mole_of_atoms": 44.5, "zero_point_energy_mev_per_atom": 22.0}, "vibrations": {"method": "Our sums over the same harmonic r²SCAN+rVV10 modes and Allen–Feldman diffusivities of our DFT code, with the cells pooled. A participation ratio is 1 where all atoms share a mode's energy equally.", "known_error": "They weren't checked against measurements. In four cells of various glasses, VASP's wavenumbers agreed within about 5 cm⁻¹ (root mean square). So small a cell describes the lowest band poorly, and overstates a localised mode's participation ratio.", "columns": ["per cent of the modes", "their mean diffusivity in mm²/s", "per cent of the conductivity at 300 K", "their mean participation ratio at Γ"], "by_wavenumber_per_cm": {"0 to 20": [1.9, 0.564, 8.6, 0.25], "20 to 40": [8.8, 0.31, 21.5, 0.4], "40 to 60": [13.5, 0.231, 24.5, 0.46], "60 to 80": [13.6, 0.179, 19.1, 0.47], "80 to 100": [10.3, 0.132, 10.6, 0.4], "100 to 120": [8.1, 0.088, 5.5, 0.31], "120 to 140": [7.9, 0.063, 3.8, 0.25], "140 to 160": [7.0, 0.048, 2.6, 0.21], "160 to 180": [6.5, 0.032, 1.6, 0.16], "180 to 200": [5.8, 0.022, 0.9, 0.12], "200 to 220": [5.5, 0.014, 0.6, 0.09], "220 to 240": [5.6, 0.012, 0.5, 0.1], "240 to 260": [3.9, 0.008, 0.2, 0.08], "260 to 280": [1.3, 0.002, 0.0, 0.04], "280 to 300": [0.1, 0.0, 0.0, 0.03]}}, "run_times": ["r²SCAN+rVV10 relaxation, perturbation theory and Allen–Feldman sums in our DFT code, 6 runs (97 to 103 atoms): 785 to 1,120 s each on 16 vCPUs (AMD EPYC)."]}